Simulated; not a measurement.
{"formula": "(NH4)2TeBr6", "space_group": "Fm-3m", "property": "electric field gradients and quadrupole couplings", "method": {"name": "r²SCAN+rVV10", "program": "dft", "known_error": "In our tests on 74 crystals, 83 quadrupole couplings of various elements lay typically 10% from the measured ones, and within 25% four times in five, though small ones can be far off."}, "notes": ["The gradients are for atoms at rest. Vzz is the tensor's principal value of largest size. A coupling is the size of eQVzz/h, for the isotope's tabulated quadrupole moment Q (Stone, IAEA, INDC(NDS)-0833, 2021).", "Spin–orbit coupling is left out, which can move the gradients at and beside Te. In our tests it moved some heavy elements' by next to nothing, and Bi's in Bi₂Se₃ by over half.", "Our tests had no ²H, and no ¹⁴N in a molecule. Where water or a CH₃, NH₃ or NH₄ group turns, a measured coupling is an average, and can be far smaller."], "caution": "The crystal's structure or ground state is in some doubt; see the notes after the results.", "values": {"sites": {"N": {"Vzz_1e21_V_per_m2": 0.0}, "H": {"Vzz_1e21_V_per_m2": 3.1, "asymmetry": 0.0, "isotope": "2H", "quadrupole_coupling_size_MHz": 0.214, "highest_NQR_line_MHz": 0.16}, "Te": {"Vzz_1e21_V_per_m2": 0.0}, "Br": {"Vzz_1e21_V_per_m2": 35.8, "asymmetry": 0.0, "Vzz_axis": "along ⟨100⟩ (towards a neighbouring Te)", "isotope": "79Br", "quadrupole_coupling_size_MHz": 267, "highest_NQR_line_MHz": 133}}}, "structure": {"cell": {"a": 10.635}, "sites": [["N", "8c", 0.25, 0.25, 0.25], ["H", "32f", 0.3057, 0.3057, 0.3057], ["Te", "4a", 0, 0, 0], ["Br", "24e", 0.2543, 0, 0]], "relaxed_in": "r²SCAN+rVV10", "starting_structure": "a calculated one from the Open Quantum Materials Database"}, "ground_state": {"method": "r²SCAN+rVV10", "program": "dft", "energy_above_hull_meV_per_atom": 0, "magnetic_order": "none"}, "notes_on_the_results": {"notes": ["Among the atoms of Br, Vzz lies along 3 different directions.", "By Löwdin's projections, Br's p orbital along the axis of Vzz holds 1.57 electrons, and the two across it 1.94 each on average. These counts move charge from anions to cations, so they compare only between sites with like neighbours, and to about 0.03 electron. In our tests such counts followed large changes of a gradient, but not always those of about 10%.", "The remaining notes are on the crystal's structure and ground state.", "In our tests on crystals of molecules, so narrow a gap in r²SCAN+rVV10 was typically 25 to 40% narrower than HSE06's, which may itself be too narrow."]}, "run_times": {"this_property": ["r²SCAN+rVV10 single point with electric field gradients (17 atoms, 5×5×5 k-mesh): 13 s on 4 vCPUs (AMD EPYC).", "r²SCAN+rVV10 single point (17 atoms, 5×5×5 k-mesh): 15 s on 4 vCPUs (AMD EPYC).", "Together these used 1.9 vCPU-minutes."]}}